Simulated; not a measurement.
{"formula": "Ca2Ga3", "space_group": "Fdd2", "property": "optical response and colour of a metal", "method": {"name": "r²SCAN", "program": "dft", "known_error": "In our tests on 21 metals, its reflectance near 633 nm missed the measured one by 4 percentage points in the median, but by 19 to 28 in copper, TiN and AuAl₂, and in an earlier test by 38 in VN."}, "notes": ["The spectrum is that of independent particles, without local fields or spin–orbit coupling. The free electrons' damping isn't calculated, but taken as 0.1 eV. The transitions between bands are smeared by 0.1 eV, and their lifetimes, which would smooth peaks and dips, are left out.", "A reflectance is a flat surface's at normal incidence, and the colour is that of its mirror reflection in daylight. They and ε are means over polarisations. The film is free-standing and has that mean ε, and the sunlight is AM1.5G. The sphere is far smaller than the wavelength, and a value for a range is a mean over photon energy.", "The lowest plasmon is taken as the first energy at which ε₁ rises through zero with an ε₂ under 2, or under 5 if that zero is sharp. The strongest peak of energy loss can lie far higher. Over 8 eV ε₁ often grazes zero, so the plasmon can be many eV wide, and another zero could have counted. Its energy hasn't been tested against measurement."], "structure": {"cell": {"a": 10.069, "b": 15.081, "c": 6.004}, "sites": [["Ca", "16b", 0.0804, 0.1979, 0], ["Ga", "8a", 0, 0, 0.2116], ["Ga", "16b", 0.0751, 0.1238, 0.5115]], "relaxed_in": "r²SCAN", "starting_structure": "a calculated one from the Alexandria database"}, "values": {"unscreened_plasma_energy_of_free_electrons_eV": 3.23, "least_unscreened_plasma_energy_over_polarisations_eV": 2.77, "polarisation_of_plasmon_and_onset": "along a", "lowest_plasmon_eV": 12.57, "interband_onset_eV": null, "reflectance_percent": {"450 nm": 57, "550 nm": 66, "633 nm": 63, "650 nm": 62}, "permittivity_at_633_nm": {"ε1": -7.7, "ε2": 23}, "interband_ε2": {"0.5 eV": 64, "0.75 eV": 40, "1 eV": 36, "1.25 eV": 35, "1.5 eV": 34, "2 eV": 23, "3 eV": 10, "5 eV": 5.5}, "plasmonic_quality_−ε1/ε2_at_633_nm": 0.33, "colour_CIELAB": {"L*": 84, "a*": -4, "b*": 6, "C*": 7}, "sunlight_absorbed_by_an_opaque_piece_percent": 38, "daylight_through_a_10_nm_film_percent": 22, "width_of_hyperbolic_range_eV": 0.0, "absorption_of_a_small_sphere_in_water_um2_per_um3": {"400 to 700 nm": 17, "700 to 1350 nm": 4.4}, "mean_interband_ε2_from_800_to_2500_nm": 40}, "ground_state": {"method": "r²SCAN", "program": "dft", "energy_above_hull_meV_per_atom": 55, "magnetic_order": "none"}, "notes_on_the_results": {"notes": ["The free electrons' plasma energy is 3.23 eV (3.9 along a, 2.8 along b and 2.9 along c). The plasmon is given for light polarised along a, where the crystal conducts best. With the transitions between bands, the lowest plasmon lies at 12.57 eV, where that polarisation's ε₁ rises through zero and ε₂, with the free electrons' part, is 0.18.", "For light polarised along a, the ε₂ of the transitions between bands is already over 1 at 0.3 eV, the lowest energy that is looked at, so no onset is given. A clear window, in which it stays under 1 just above the plasmon, is looked for only where the plasmon lies under 5 eV.", "At 633 nm, by axis, ε is −15 + 25i along a, −16 + 26i along b and 8.2 + 19i along c. Depending on the polarisation, it reflects 70% along a, 71% along b and 48% along c, a contrast of 23 points.", "The absorption of a small sphere of it in water has no strong, clear peak between 0.5 and 5 eV, but rises to 99 μm² per μm³ by 5 eV. The sphere's plasmon needs ε₁ near −3.5 and a small ε₂.", "From 0.50 eV to 2.27 eV, ε₁ is negative for one polarisation and positive for another. But to count as hyperbolic it has to be larger in size than ε₂ in both, and no such range is 0.05 eV wide. Within that stretch it comes nearest at 0.85 eV, where ε is −24 + 44i along a, 21 + 39i along b and 7.1 + 28i along c."]}, "run_times": {"this_property": ["r²SCAN single point with independent-particle optics (10 atoms, 240 k-points, 120-point k-mesh for the optics, 145 bands, k·p interpolation between the k-points): 1.9 min on 4 vCPUs (AMD EPYC)."]}}